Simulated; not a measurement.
{"formula": "K3Ni2PaO6", "space_group": "C2/m", "property": "relaxed structure and formation energy", "method": {"name": "r²SCAN+U (U = 2.4 eV on Ni)", "program": "dft", "known_error": "On oxides and halides with a U in our tests, it missed measured formation enthalpies by 0.03 eV per atom and volumes by 1% on average."}, "notes": ["A learned potential took the relaxation's first steps, and DFT finished it. No distortion of lower symmetry was looked for, except any that an order of spins or orbitals brings, so the crystal may be unstable against one.", "The values with spin–orbit coupling rest on a further run, with no atom moved and the spins started along c. All the others leave it out. With Pa to Cm we haven't tested the coupling's effect on the formation energy against measurement, and it can differ much between functionals and between programs.", "The hull is built from a list of measured and predicted phases of these elements, in the same method. Most of those were relaxed by a learned potential and then loosely by DFT, which in a few left the potential's cell as it was.", "The energies of the metals with a U, and of O₂, F₂ and Cl₂, each have a shift that is fitted to measured formation enthalpies.", "A label such as K1 counts that element's sites, in the structure's order.", "The formation energy is relative to bcc K, Ni's fitted energy, tetragonal Pa and O₂'s fitted energy.", "Our list of phases has no other structure of this formula, so none was compared.", "Few compounds of Pa have been made, so a missing competing phase is likelier than usual.", "Protactinium has no stable isotope, so this crystal is radioactive.", "In our tests on oxides of divalent Mn or Ni, the gap in r²SCAN with a U was mostly too narrow, by up to 1.8 eV.", "With spin–orbit coupling a gap in r²SCAN+U is usually too narrow, so it needn't be nearer the real one than the gap without.", "r²SCAN+U can choose the wrong magnetic order, or give one to a crystal that really has none."], "caution": "Some of these results are doubtful; see the notes after them.", "structure": {"cell": {"a": 5.573, "b": 9.68, "c": 6.408, "beta": 106.49}, "sites": [["K", "2a", 0, 0, 0], ["K", "4g", 0, 0.3237, 0], ["Ni", "4h", 0, 0.1666, 0.5], ["Pa", "2d", 0, 0.5, 0.5], ["O", "4i", 0.2257, 0, 0.6867], ["O", "8j", 0.2297, 0.3318, 0.6832]], "relaxed_in": "r²SCAN+U (U = 2.4 eV on Ni)", "before_relaxation": {"source": "a calculated one from the Alexandria database", "space_group": "C2/m", "cell": {"a": 5.641, "b": 9.799, "c": 6.457, "beta": 106.58}, "sites": [["K", "2a", 0, 0, 0], ["K", "4g", 0, 0.3241, 0], ["Ni", "4h", 0, 0.1665, 0.5], ["Pa", "2d", 0, 0.5, 0.5], ["O", "4i", 0.2279, 0, 0.6862], ["O", "8j", 0.2285, 0.333, 0.683]]}}, "values": {"formation_energy_eV_per_atom": -2.172, "energy_above_hull_meV_per_atom": 82, "band_gap_eV": 3.34, "gap_is_direct": false, "least_direct_gap_eV": 3.44, "density_g_per_cm3": 5.63, "volume_Å3_per_atom": 13.81, "magnetic_order": "ferromagnetic", "kind_of_order_is_decided_in_this_method": false, "net_moment_μB_per_formula_unit": 4.0, "formation_energy_with_spin_orbit_eV_per_atom": -2.182, "band_gap_with_spin_orbit_eV": 3.16, "dimensions_of_bonding": 3, "is_polar": false, "nearest_neighbours_Å": {"Ni–O": 2.16, "Pa–O": 2.19, "K–O": 2.63}, "neighbours": {"K1": "6 O (2 at 2.65 and 4 at 2.70 Å)", "K2": "6 O (2 at 2.63, 2 at 2.69 and 2 at 2.75 Å)", "Ni": "6 O (2 at 2.16, 2 at 2.17 and 2 at 2.18 Å) [NiO₆ octahedron, angles 84 to 96°]", "Pa": "6 O at 2.19 Å [PaO₆ octahedron, angles 84 to 96°]", "O1": "2 Ni at 2.18 Å, 1 Pa at 2.19 Å and 3 K (1 at 2.65 and 2 at 2.75 Å)", "O2": "2 Ni at 2.16 and 2.17 Å, 1 Pa at 2.19 Å and 3 K (1 at 2.63, 1 at 2.69 and 1 at 2.70 Å)"}, "shortest_distances_of_other_pairs_Å": {"K–K": 3.13, "Ni–Pa": 3.22, "Ni–Ni": 3.22, "K–Ni": 3.55, "K–Pa": 3.6}, "lowest_mixture_of_other_formulas": [{"formula": "K3PaO4", "space_group": "P2/c", "share_of_atoms": 0.667, "formation_energy_eV_per_atom": -2.765, "structure_is_by_analogy": true}, {"formula": "NiO", "space_group": "Fm-3m", "share_of_atoms": 0.333, "formation_energy_eV_per_atom": -1.234, "structure_is_from": "the Materials Project"}], "energy_above_that_mixture_meV_per_atom": 82}, "notes_on_the_results": {"notes": ["Another state ties with parallel spins, which are shown by convention.", "Through its 6 O, Ni shares edges with 3 Ni and 3 Pa. Through its 6 O, Pa shares edges with 6 Ni. That count leaves out K.", "The magnetic order is undecided, since the lowest states are too close to rank with confidence.", "Occupations of the d shells' natural orbitals, out of 1 for each spin, with U = 2.4 eV on Ni: Ni, majority 1.00 × 5 and minority 0.99 × 3, 0.15 × 2.", "The band gap runs from the top of the valence bands at the zone-boundary point k = (0, 1, 0) in the majority spin to the bottom of the conduction bands at the zone-boundary point k = (0, 0, 0.5) in the other. The least direct gap within one spin lies at a point near k = (0, 0.56, 0.5). Here k is in the reciprocal axes of the conventional cell."]}, "run_times": {"relaxation_and_ground_state": ["The learned potential PET-OMat, first guess at the structure, which DFT may not use (12 atoms): 6 s on 4 vCPUs (AMD EPYC).", "r²SCAN+U single point, 10 runs: from 28 s (12 atoms, 4×4×4 k-mesh, light settings) to 72 s (24 atoms, 32 k-points, spin-polarised, light settings) on 4 vCPUs (Intel Xeon), summing to 8.3 min.", "r²SCAN+U single point, 8 runs (spin-polarised): from 10 s (24 atoms, 32 k-points, light settings) to 1.8 min (24 atoms, 120 k-points) on 16 vCPUs (Intel Xeon), summing to 4.2 min.", "r²SCAN+U relaxation (12 atoms, 4×4×4 k-mesh, spin-polarised, 6 steps): 80 s on 16 vCPUs (Intel Xeon).", "r²SCAN+U single point with band energies, 2 runs (12 atoms, 240 k-points, spin-polarised): 30 s (bands at 35 k-points) and 85 s (bands at 126 k-points) on 16 vCPUs (Intel Xeon).", "r²SCAN+U single point with band energies (12 atoms, 40 k-points, bands at 18 k-points, spin-polarised): 34 s on 4 vCPUs (Intel Xeon).", "r²SCAN+U+SOC single point with band energies, 2 runs (12 atoms, 40 k-points): 56 s (bands at 18 k-points) and 3.9 min (with a search for the band edges over many further k-points) on 16 vCPUs (Intel Xeon).", "Together these used 3.9 vCPU-hours."]}}